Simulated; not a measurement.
{"formula": "Y2NiF8", "space_group": "C2/m", "property": "phonon spectrum", "method": {"name": "harmonic phonons by finite displacements in r²SCAN+U", "program": "Our DFT code for the forces and phonopy 4.13 for the interpolation, with our own scripts for the force constants and sums", "known_error": "In our tests of r²SCAN, 11 of 136 crystals with a measured structure had an imaginary mode, and in 7 crystals whose lowest mode was at 20i to 73i cm⁻¹, VASP's lay within 9 cm⁻¹ of it."}, "notes": ["The force constants are from frozen waves at 6 distinct wavevectors, on a superlattice that is at least 9 Å across.", "The LO–TO splitting is from Born charges and ε∞ found by perturbation theory in our DFT code with PBEsol+U, on the crystal as relaxed in PBEsol+U, with a U of 6.2 eV on Ni, so the longitudinal modes and the highest frequency are less sure than the rest.", "The optical frequencies at Γ are without the shift of the longitudinal modes.", "The zone's boundary is listed only where a wave doubles the cell.", "The dispersion's lines are in the reciprocal axes of the conventional cell, and run from Γ up to the wave that doubles the primitive cell. A point with * is interpolated, which is least sure for the lowest branches, and can make a real mode imaginary. At ζ = 0 the longitudinal modes have their shift for that direction. On a superlattice under 10 Å across, a low mode with * can be off by half or more, as one was in our test of HfVGe.", "A negative frequency is an imaginary one.", "Wavevectors q are in the reciprocal axes of the conventional cell.", "The remaining notes are on the crystal's structure and ground state.", "In our tests on five chlorides and bromides, the gap in r²SCAN with a U was up to 1.5 eV too narrow. We have tested no fluoride, whose gap may be several eV too narrow.", "r²SCAN+U can choose the wrong magnetic order, or give one to a crystal that really has none."], "caution": "Some of these results are doubtful; see the notes after them.", "values": {"has_imaginary_modes": true, "most_imaginary_frequency_cm-1": -57, "most_imaginary_at": "q = (0, 0, 1/2)", "highest_frequency_cm-1": 658, "optical_frequencies_at_gamma_cm-1": [111, 126, 126, 133, 142, 150, 185, 190, 196, 221, 224, 229, 250, 253, 256, 262, 286, 287, 293, 300, 310, 338, 345, 351, 389, 422, 452, 458, 573, 592], "highest_longitudinal_frequency_at_gamma_cm-1": 658, "frequencies_at_zone_boundary_cm-1": {"q = (0, 0, 1/2)": [-57, 97, 110, 119, 128, 138, 148, 149, 159, 171, 181, 195, 213, 216, 233, 234, 253, 259, 264, 281, 288, 317, 319, 334, 341, 359, 366, 406, 422, 444, 495, 582, 595], "q = (1/2, 1/2, 1/2)": [15, 95, 106, 112, 112, 144, 157, 163, 167, 193, 196, 199, 201, 219, 225, 228, 237, 241, 278, 287, 290, 310, 325, 333, 346, 358, 361, 404, 428, 469, 470, 577, 603], "q = (1, 0, 1/2)": [52, 53, 86, 94, 115, 162, 162, 166, 180, 190, 191, 197, 199, 211, 223, 235, 249, 250, 271, 294, 297, 302, 314, 328, 358, 359, 375, 386, 424, 437, 496, 580, 594], "q = (1, 0, 0)": [60, 94, 107, 110, 123, 124, 145, 151, 162, 167, 184, 186, 196, 201, 203, 215, 250, 256, 288, 294, 305, 319, 323, 331, 336, 353, 368, 377, 441, 483, 485, 588, 600], "q = (1/2, 1/2, 0)": [75, 94, 107, 108, 120, 132, 142, 143, 155, 172, 176, 188, 200, 205, 226, 241, 242, 262, 266, 298, 304, 316, 318, 325, 336, 338, 347, 436, 441, 465, 487, 593, 600]}, "dispersion_cm-1": {"(ζ, 0, 0)": {"ζ = 0": [0, 0, 0, 111, 126, 126, 133, 142, 151, 185, 191, 196, 221, 224, 233, 250, 253, 262, 281, 286, 289, 293, 310, 338, 340, 351, 376, 389, 422, 458, 484, 592, 629], "ζ = 1/2*": [53, 72, 100, 108, 134, 135, 140, 142, 147, 163, 173, 186, 194, 207, 220, 229, 258, 262, 293, 301, 307, 309, 316, 332, 337, 344, 375, 376, 434, 468, 485, 588, 619], "ζ = 1": [60, 94, 107, 110, 123, 124, 145, 151, 162, 167, 184, 186, 196, 201, 203, 215, 250, 256, 288, 294, 305, 319, 323, 331, 336, 353, 368, 377, 441, 483, 485, 588, 600]}, "(0, ζ, 0)": {"ζ = 0": [0, 0, 0, 111, 126, 127, 133, 142, 150, 190, 196, 216, 221, 229, 233, 250, 256, 258, 262, 287, 293, 293, 300, 310, 338, 345, 351, 422, 452, 458, 531, 573, 592], "ζ = 1/2*": [39, 73, 108, 112, 126, 136, 136, 149, 152, 176, 191, 202, 203, 208, 227, 228, 254, 263, 266, 287, 291, 310, 315, 317, 335, 350, 350, 433, 450, 452, 515, 581, 596], "ζ = 1": [60, 94, 107, 110, 123, 124, 145, 151, 162, 167, 184, 186, 196, 201, 203, 215, 250, 256, 288, 294, 305, 319, 323, 331, 336, 353, 368, 377, 441, 483, 485, 588, 600]}, "(0, 0, ζ)": {"ζ = 0": [0, 0, 0, 111, 126, 126, 133, 142, 166, 185, 196, 213, 221, 224, 250, 253, 253, 260, 262, 286, 288, 293, 310, 335, 338, 351, 389, 407, 422, 458, 464, 592, 595], "ζ = 1/4*": [48, 70, 77, 95, 121, 129, 143, 147, 176, 180, 191, 194, 204, 231, 235, 243, 257, 259, 266, 279, 286, 309, 320, 332, 338, 352, 376, 409, 432, 435, 486, 585, 597], "ζ = 1/2": [-57, 97, 110, 119, 128, 138, 148, 149, 159, 171, 181, 195, 213, 216, 233, 234, 253, 259, 264, 281, 288, 317, 319, 334, 341, 359, 366, 406, 422, 444, 495, 582, 595]}}, "density_of_states": {"bin_width_cm-1": 40, "percent_of_modes": [1, 3, 9, 12, 11, 12, 10, 10, 11, 3, 4, 4, 3, 0, 4, 2, 0], "percent_imaginary": 0.3}, "mean_frequency_cm-1": null, "zero_point_energy_meV_per_atom": null, "vibrational_entropy_J_per_K_mol_atoms": null, "isochoric_heat_capacity_J_per_K_mol_atoms": null}, "structure": {"cell": {"a": 9.441, "b": 7.047, "c": 4.543, "beta": 108.94}, "sites": [["Y", "4i", 0.3243, 0, 0.6192], ["Ni", "2a", 0, 0, 0], ["F", "4i", 0.1325, 0, 0.7566], ["F", "4i", 0.4197, 0, 0.2002], ["F", "8j", 0.1462, 0.1923, 0.2644]], "relaxed_in": "r²SCAN+U (U = 2.4 eV on Ni)", "starting_structure": "a calculated one from the Alexandria database"}, "ground_state": {"method": "r²SCAN+U", "program": "our DFT code", "energy_above_hull_meV_per_atom": 49, "magnetic_order": "antiferromagnetic", "kind_of_order_is_decided_in_this_method": false}, "notes_on_the_results": {"notes": ["There are imaginary modes at 1 of the 6 wavevectors that were calculated. The lowest calculated mode is 57i cm⁻¹ at q = (0, 0, 1/2). It has 99% of its kinetic energy on F. F moves furthest. So the crystal would distort at 0 K, unless zero-point motion prevents it. Heat can make such a structure stable, which harmonic phonons can't show.", "The sums over the modes don't count as values, since they need every mode to be real. With every imaginary mode, which is 0.3% of all, taken as a real one of the same size, the sums over the zone give a mean frequency of 268 cm⁻¹, a zero-point energy of 49.8 meV per atom, and at 298 K an entropy of 24.2 and a heat capacity of 21.3 J/(K·mol of atoms). The lowest gap in the spectrum runs from 531 to 572 cm⁻¹.", "The forces are those of its calculated antiferromagnetic order at 0 K.", "The remaining notes are on the crystal's structure and ground state.", "The magnetic order is undecided, since the lowest states are too close to rank with confidence.", "The gap depends on the order: in r²SCAN+U and on the same k-points, another state, with a net moment of 2.0 μB per formula unit, has a gap that is 0.06 eV narrower."]}, "run_times": {"this_property": ["Our DFT code, r²SCAN+U single point (22 atoms, 32 k-points, spin-polarised): 29 s on 4 vCPUs (AMD EPYC).", "Our DFT code, r²SCAN+U single point, 91 runs (spin-polarised): from 10 s (22 atoms, 32 k-points) to 33 s (44 atoms, 16 k-points) on 16 vCPUs (AMD EPYC), summing to 34 min.", "Our DFT code, PBEsol+U single point (22 atoms, 32 k-points, spin-polarised): 14 s on 4 vCPUs (AMD EPYC).", "Our DFT code, PBEsol+U single point (22 atoms, 128 k-points, spin-polarised): 12 s on 16 vCPUs (AMD EPYC).", "Our DFT code, PBEsol+U relaxation (22 atoms, 32 k-points, spin-polarised, 5 steps): 11 s on 16 vCPUs (AMD EPYC).", "Our DFT code, PBEsol+U single point with band energies, 3 runs (22 atoms, 128 k-points, spin-polarised): from 14 s (bands at 20 k-points) to 23 s (bands at 100 k-points) on 16 vCPUs (AMD EPYC), summing to 57 s.", "Our DFT code, PBEsol+U DFPT permittivity and Born charges with their ground state (22 atoms, 32 k-points, further k-points of its own for the field's response, spin-polarised): 33 s on 16 vCPUs (AMD EPYC).", "phonopy, phonon spectrum and thermal properties from given force constants (11 atoms): 4 s on 4 vCPUs (AMD EPYC).", "phonopy, phonon density of states from given force constants (11 atoms): 2 s on 4 vCPUs (AMD EPYC).", "phonopy, phonon dispersion from given force constants (11 atoms): 2 s on 4 vCPUs (AMD EPYC).", "Together these used 9.5 vCPU-hours."]}}